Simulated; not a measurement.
{"formula": "Cr3Ga", "space_group": "Fm-3m", "property": "Bader charges", "method": {"name": "r²SCAN, with Bader's analysis of the density", "program": "our DFT code", "known_error": "In our tests on over 100 crystals, our DFT code's and VASP's mean charges of an element differed by 0.01 e in the median, and by about 0.3 e at most, in perchlorates, where our DFT code's match a calculation with all the electrons."}, "notes": ["Sites are numbered by element in the order of the structure's list, and are given only where an element's atoms differ by 0.05 e or more.", "A Bader charge is not an oxidation state: in a salt it's usually smaller, and in an alloy it also counts how the atoms share the space.", "Our own script averages the atoms' charges, and gives any maximum of the density on a bond between two like atoms of a non-metal or metalloid to those atoms.", "Electrons between the atoms, as in an electride, count as an atom's unless the density has a maximum there.", "The remaining notes are on the crystal's structure and ground state.", "r²SCAN puts the magnetic metals Cr, Fe and Co too low in energy beside many of their compounds, so one that has been made can seem unstable, most of all where that element is among its competing phases.", "r²SCAN can give a metal moments that are too large, or that the real one lacks, and can choose the wrong order.", "r²SCAN's large moments on Cr made several metals' volumes over 5% too large in our tests."], "values": {"mean_charges_e": {"Cr": 0.2, "Ga": -0.61}, "charges_of_unlike_sites_e": {"Cr1": 0.05, "Cr2": 0.28}, "mean_basin_volumes_Å3": {"Cr": 12.8, "Ga": 15.7}}, "structure": {"cell": {"a": 6.009}, "sites": [["Cr", "4a", 0, 0, 0], ["Cr", "8c", 0.25, 0.25, 0.25], ["Ga", "4b", 0.5, 0.5, 0.5]], "relaxed_in": "r²SCAN", "starting_structure": "a calculated one from the Alexandria database"}, "ground_state": {"method": "r²SCAN", "program": "our DFT code", "energy_above_hull_meV_per_atom": 21, "magnetic_order": "ferrimagnetic"}, "run_times": {"this_property": ["Our DFT code, r²SCAN single point with Bader charges (4 atoms, 16×16×16 k-mesh, spin-polarised): 30 s on 4 vCPUs (AMD EPYC)."]}}